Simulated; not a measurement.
{"formula": "Mg2CdO2(SO4)", "space_group": "P-1", "property": "relaxed structure and formation energy", "method": {"name": "r²SCAN", "program": "dft", "known_error": "On oxides and halides in our tests, it missed measured formation enthalpies by 0.07 eV per atom and volumes by 1% on average. Its competing phases and elements may have used any of our builds. Put on one zero, their energies agreed within 0.13 meV per atom in nine of ten, but about one magnetic run in fifty ended in another state."}, "notes": ["A learned potential took the relaxation's first steps, and DFT finished it. No distortion of lower symmetry was looked for, except any that an order of spins or orbitals brings, so the crystal may be unstable against one.", "The hull is built from a list of measured and predicted phases of these elements, in the same method. Most of those were relaxed by a learned potential and then loosely by DFT, which in a few left the potential's cell as it was.", "A label such as Mg1 counts that element's sites, in the structure's order.", "Our list of phases has no other structure of this formula, so none was compared.", "The gap in r²SCAN is typically 20 to 30% too narrow, by our tests."], "values": {"formation_energy_eV_per_atom": -2.075, "energy_above_hull_meV_per_atom": 44, "cohesive_energy_eV_per_atom": 4.52, "band_gap_eV": 3.61, "gap_is_direct": true, "least_direct_gap_eV": 3.61, "density_g_per_cm3": 4.02, "volume_Å3_per_atom": 11.94, "magnetic_order": "none", "dimensions_of_bonding": 3, "is_polar": false, "nearest_neighbours_Å": {"S–O": 1.47, "Mg–O": 1.97, "Cd–O": 2.12}, "neighbours": {"Mg1": "6 O at 1.99 to 2.33 Å", "Mg2": "5 O at 1.97 to 2.22 Å", "Cd": "7 O at 2.12 to 2.87 Å", "S": "4 O (1 at 1.47, 2 at 1.48 and 1 at 1.49 Å)", "O1": "2 Mg at 1.97 and 1.99 Å and 2 Cd at 2.18 and 2.24 Å", "O2": "1 S at 1.49 Å, 2 Mg at 2.14 and 2.33 Å and 1 Cd at 2.64 Å", "O3": "1 S at 1.47 Å, 1 Mg at 2.12 Å and 2 Cd at 2.81 and 2.87 Å", "O4": "1 S at 1.48 Å and 2 Mg at 2.22 and 2.30 Å", "O5": "3 Mg (1 at 1.99, 1 at 2.00 and 1 at 2.03 Å) and 1 Cd at 2.12 Å", "O6": "1 S at 1.48 Å, 1 Mg at 2.11 Å and 1 Cd at 2.46 Å"}, "shortest_distances_of_other_pairs_Å": {"Mg–Mg": 2.85, "Cd–Cd": 3.14, "Mg–Cd": 3.29}, "lowest_mixture_of_other_formulas": [{"formula": "MgSO4", "space_group": "Cmcm", "share_of_atoms": 0.6, "formation_energy_eV_per_atom": -2.123, "structure_is_from": "the Materials Project"}, {"formula": "CdO", "space_group": "Fm-3m", "share_of_atoms": 0.2, "formation_energy_eV_per_atom": -1.257, "structure_is_from": "the Materials Project"}, {"formula": "MgO", "space_group": "Fm-3m", "share_of_atoms": 0.2, "formation_energy_eV_per_atom": -2.973, "structure_is_from": "the Materials Project"}], "energy_above_that_mixture_meV_per_atom": 44}, "structure": {"cell": {"a": 6.454, "b": 6.615, "c": 6.638, "alpha": 75.04, "beta": 61.46, "gamma": 88.6}, "sites": [["Mg", "2i", 0.1699, 0.2163, -0.0001], ["Mg", "2i", 0.3116, 0.6293, 0.5573], ["Cd", "2i", 0.1588, 0.168, 0.5112], ["S", "2i", 0.3074, 0.7157, 0.0375], ["O", "2i", 0.0627, 0.8179, 0.6575], ["O", "2i", 0.1533, 0.8861, 0.033], ["O", "2i", 0.2373, 0.6027, 0.2862], ["O", "2i", 0.2715, 0.5696, 0.919], ["O", "2i", 0.3353, 0.3151, 0.6444], ["O", "2i", 0.4427, 0.189, 0.0925]], "relaxed_in": "r²SCAN", "before_relaxation": {"source": "a calculated one from the Open Quantum Materials Database", "space_group": "P-1", "cell": {"a": 6.452, "b": 6.597, "c": 6.64, "alpha": 74.17, "beta": 61.27, "gamma": 88.89}, "sites": [["Mg", "2i", 0.1688, 0.2155, 0.0029], ["Mg", "2i", 0.3144, 0.631, 0.5543], ["Cd", "2i", 0.1576, 0.1703, 0.5129], ["S", "2i", 0.3127, 0.7202, 0.0316], ["O", "2i", 0.0657, 0.8146, 0.6568], ["O", "2i", 0.1562, 0.8887, 0.0235], ["O", "2i", 0.2402, 0.6053, 0.2841], ["O", "2i", 0.2822, 0.5709, 0.9136], ["O", "2i", 0.333, 0.3165, 0.6482], ["O", "2i", 0.437, 0.1767, 0.0994]]}}, "notes_on_the_results": {"notes": ["Through its 6 O, Mg1 shares edges with 2 Mg and 3 Cd, and corners with 2 Mg (Mg–O–Mg 122 to 123°) and 4 S. Through its 5 O, Mg2 shares edges with 2 Mg and 2 Cd, and corners with 2 Mg (Mg–O–Mg 122 to 123°), 2 Cd and 2 S. Through its 7 O, Cd shares edges with 5 Mg, 2 Cd and 1 S, and corners with 2 Mg and 2 S. Through its 4 O, S shares an edge with 1 Cd, and corners with 6 Mg and 2 Cd.", "The formation energy is relative to hcp Mg, hcp Cd, orthorhombic S₈ and O₂ molecules.", "No moments survive from a start with parallel spins.", "The band gap is direct, at Γ."]}, "run_times": {"relaxation_and_ground_state": ["The learned potential PET-MAD, first guess at the structure, which DFT may not use (20 atoms): 11 s on 4 vCPUs (AMD EPYC).", "r²SCAN single point, 2 runs (20 atoms): 10 s (48 k-points, spin-polarised) and 17 s (180 k-points) on 16 vCPUs (Intel Xeon).", "r²SCAN relaxation (20 atoms, 48 k-points, 6 steps): 13 s on 16 vCPUs (Intel Xeon).", "r²SCAN single point with band energies (20 atoms, 48 k-points, bands at 154 k-points): 15 s on 16 vCPUs (Intel Xeon).", "r²SCAN single point with band energies (20 atoms, 48 k-points, bands at 7 k-points): 17 s on 4 vCPUs (Intel Xeon).", "Together these used 17 vCPU-minutes."]}}